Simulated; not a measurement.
{"formula": "AgFeS2", "space_group": "I-42d", "property": "surface energy and band edges", "of": {"face": "(0 0 1)", "terminations": ["Ag (out of AgFe), with 2 S at 1.30 Å beneath it as cut", "Fe (out of AgFe), with 2 S at 1.30 Å beneath it as cut"]}, "method": {"name": "r²SCAN on a slab, with HSE06 for the band edges that are marked so", "program": "dft"}, "notes": ["The cut shares one plane's atoms unevenly between the two sides, and a face that ends in a whole plane can have very different values.", "The cut breaks 6.3 Ag–S (2.54 Å) and 6.3 Fe–S (2.24 Å) bonds per nm², for the two new faces together.", "The slab's two sides differ, so its energy and stress are their means, and any pair of numbers is in the order of the terminations.", "The slab is bare and stoichiometric. A learned potential (PET-OMat) chose its cut and starting positions, from which r²SCAN relaxed it, with its middle held.", "The remaining notes are on the crystal's structure and ground state.", "r²SCAN's large moments can open a gap in a chalcogenide or pnictide of Fe, Co or Ni that is really a metal, as FeSe is, though a real gap may also be over twice as wide.", "r²SCAN can choose the wrong magnetic order, or give one to a crystal that really has none."], "caution": "Some of these results are doubtful; see the notes after them.", "values": {"mean_surface_energy_J_per_m2": null, "ionisation_energy_eV": null, "electron_affinity_eV": null}, "structure": {"cell": {"a": 5.653, "c": 10.398}, "sites": [["Ag", "4a", 0, 0, 0], ["Fe", "4b", 0, 0, 0.5], ["S", "8d", 0.2947, 0.25, 0.125]], "relaxed_in": "r²SCAN", "starting_structure": "a measured one from the Crystallography Open Database", "slab": {"atoms": 32, "thickness_A": 20.8, "surface_cell": {"a": 5.65, "b": 5.65, "gamma": 90.0}}}, "ground_state": {"method": "r²SCAN", "program": "dft", "energy_above_hull_meV_per_atom": 0, "magnetic_order": "antiferromagnetic"}, "notes_on_the_results": {"notes": ["The slab, or the cell that it's set against, may not have kept the crystal's state of spins and orbitals, since the slab has under a quarter of that cell's gap. So its figures are unreliable, and none is given as a value."], "on_the_method": {"known_error": "None applies, since it gives no value."}}, "run_times": {"this_property": ["The learned potential PET-OMat, first guess at the structure, which DFT may not use (8 atoms): 7 s on 4 vCPUs (Intel Xeon).", "The learned potential PET-OMat, screening and relaxations of candidate slabs, 3 runs (at most 96 atoms): from 69 s (1 face) to 8.7 min (13 faces) on 16 vCPUs (AMD EPYC), summing to 11 min.", "r²SCAN relaxation in a fixed cell, 8 runs (spin-polarised, cell with vacuum): from 47 s (24 atoms, 16 k-points, 6 steps) to 4.7 min (80 atoms, 8 k-points, 6 steps) on 16 vCPUs, summing to 15 min.", "r²SCAN relaxation in a fixed cell (24 atoms, 16 k-points, spin-polarised, cell with vacuum, 5 steps): 1.8 min on 4 vCPUs (Intel Xeon 6975P-C).", "r²SCAN single point, 8 runs (spin-polarised): from 35 s (8 atoms, 180 k-points) to 6.5 min (32 atoms, 15 k-points, cell with vacuum) on 4 vCPUs, summing to 26 min.", "r²SCAN single point, 12 runs (spin-polarised, cell with vacuum): from 14 s (24 atoms, 9 k-points) to 3.4 min (32 atoms, 100 k-points) on 16 vCPUs (AMD EPYC), summing to 16 min.", "r²SCAN single point with band energies, 3 runs (spin-polarised, cell with vacuum): from 1.9 min (40 atoms, 25 k-points, bands at 29 k-points) to 7.5 min (80 atoms, 15 k-points, bands at 22 k-points) on 16 vCPUs (AMD EPYC), summing to 12 min.", "r²SCAN single point with band energies, 2 runs (8 atoms, bands at 1 k-point, spin-polarised): 11 s (75 k-points) and 14 s (5×5×5 k-mesh) on 4 vCPUs (AMD EPYC).", "HSE06 single point with band energies (8 atoms, 75 k-points, bands at 5 k-points, spin-polarised): 34 s on 16 vCPUs (AMD EPYC).", "HSE06 single point, 4 runs (spin-polarised, cell with vacuum): from 85 s (24 atoms, 9 k-points) to 5.4 min (48 atoms, 6 k-points) on 16 vCPUs (AMD EPYC), summing to 15 min.", "Together these used 20 vCPU-hours.", "These runs were for 4 cuts of its faces together."]}}